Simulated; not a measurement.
{"formula": "Sr4PdPt2", "space_group": "Cm", "property": "electric field gradients and quadrupole couplings", "method": {"name": "r²SCAN", "program": "our DFT code", "known_error": "These runs use's own PAW data, which differ from the ground state's."}, "notes": ["The gradients are for atoms at rest. Vzz is the tensor's principal value of largest size. A coupling is the size of eQVzz/h, for the isotope's tabulated quadrupole moment Q (Stone, IAEA, INDC(NDS)-0833, 2021). A site's number counts its element's sites in the structure's order.", "Spin–orbit coupling is left out, which can move the gradients at and beside Pt. In our tests it moved some heavy elements' by next to nothing, and Bi's in Bi₂Se₃ by over half."], "caution": "Some of these results are doubtful; see the notes after them.", "values": {"sites": {"Sr1": {"Vzz_1e21_V_per_m2": -2.16, "asymmetry": 0.08, "isotope": "87Sr", "quadrupole_coupling_size_MHz": 15.9, "highest_NQR_line_MHz": 2.66}, "Sr2": {"Vzz_1e21_V_per_m2": -1.76, "asymmetry": 0.96, "isotope": "87Sr", "quadrupole_coupling_size_MHz": 13.0, "highest_NQR_line_MHz": 2.0}, "Sr3": {"Vzz_1e21_V_per_m2": -2.83, "asymmetry": 0.2, "isotope": "87Sr", "quadrupole_coupling_size_MHz": 20.9, "highest_NQR_line_MHz": 3.47}, "Sr4": {"Vzz_1e21_V_per_m2": -1.51, "asymmetry": 0.65, "isotope": "87Sr", "quadrupole_coupling_size_MHz": 11.2, "highest_NQR_line_MHz": 1.79}, "Sr5": {"Vzz_1e21_V_per_m2": 6.91, "asymmetry": 0.25, "isotope": "87Sr", "quadrupole_coupling_size_MHz": 50.9, "highest_NQR_line_MHz": 8.44}, "Sr6": {"Vzz_1e21_V_per_m2": -2.27, "asymmetry": 0.65, "isotope": "87Sr", "quadrupole_coupling_size_MHz": 16.8, "highest_NQR_line_MHz": 2.7}, "Pd1": {"Vzz_1e21_V_per_m2": 5.7, "asymmetry": 0.69, "isotope": "105Pd", "quadrupole_coupling_size_MHz": 91.0, "highest_NQR_line_MHz": 25.3}, "Pd2": {"Vzz_1e21_V_per_m2": 1.8, "asymmetry": 0.59, "isotope": "105Pd", "quadrupole_coupling_size_MHz": 28.7, "highest_NQR_line_MHz": 8.12}, "Pt1": {"Vzz_1e21_V_per_m2": 14.4, "asymmetry": 0.57, "Vzz_axis": "along c"}, "Pt2": {"Vzz_1e21_V_per_m2": 5.55, "asymmetry": 0.43, "Vzz_axis": "along c"}, "Pt3": {"Vzz_1e21_V_per_m2": 15.1, "asymmetry": 0.15, "Vzz_axis": "at 86° to its shortest bond (to Pd)"}}}, "structure": {"cell": {"a": 11.99, "b": 9.214, "c": 8.153, "beta": 109.36}, "sites": [["Sr", "2a", 0, 0, 0], ["Sr", "2a", 0.0088, 0, 0.5157], ["Sr", "2a", 0.4952, 0, 0.9948], ["Sr", "2a", 0.5042, 0, 0.5157], ["Sr", "4b", 0.262, 0.246, 0.1417], ["Sr", "4b", 0.279, 0.2478, 0.6437], ["Pd", "2a", 0.7142, 0, 0.8676], ["Pd", "2a", 0.72, 0, 0.3618], ["Pt", "2a", 0.2168, 0, 0.8665], ["Pt", "2a", 0.2215, 0, 0.3664], ["Pt", "4b", 0.06, 0.2502, 0.7872]], "relaxed_in": "r²SCAN", "starting_structure": "a calculated one from the Alexandria database"}, "ground_state": {"method": "r²SCAN", "program": "our DFT code", "energy_above_hull_meV_per_atom": 44, "magnetic_order": "none"}, "notes_on_the_results": {"notes": ["By Löwdin's projections in our DFT code, Pt1's d orbitals hold 9.22 electrons, and dxy + dx²−y² − (dxz + dyz)/2 − dz² is −0.02, with z along the axis of Vzz; Pt2's d orbitals hold 9.26 electrons, and dxy + dx²−y² − (dxz + dyz)/2 − dz² is 0.00, with z along the axis of Vzz; Pt3's d orbitals hold 9.21 electrons, and dxy + dx²−y² − (dxz + dyz)/2 − dz² is −0.02, with z along the axis of Vzz. These counts move charge from anions to cations, so they compare only between sites with like neighbours, and to about 0.03 electron. A positive imbalance makes Vzz more positive, but uneven p orbitals, which aren't counted, often outweigh it.", "The gradient at Pd1, Pd2, Pt1, Pt2 and Pt3 is what is left of large parts that cancel. In our repeats of gradients over 0.3 × 10²¹ V/m² that passed our other checks, our DFT code's and VASP's sizes differed by over a quarter at 3 of 36 sites of Pd.", "At Sr1, Sr2, Sr3, Sr4, Sr5, Sr6, Pd1 and Pd2, a coarser mesh of k-points may change the gradient by up to a quarter, or by 0.04 × 10²¹ V/m² where it is small.", "We haven't compared a gradient at Pt1, Pt2 and Pt3 with measurement, so the known error doesn't cover it.", "Where the asymmetry is near 1, Vzz's sign and axis say little."]}, "run_times": {"this_property": ["Our DFT code, r²SCAN single point with electric field gradients (14 atoms, 486 k-points): 1.9 min on 16 vCPUs (Intel Xeon).", "Our DFT code, r²SCAN single point with electric field gradients on a coarser k-mesh as a check (14 atoms, 243 k-points): 3.9 min on 4 vCPUs (Intel Xeon).", "Our DFT code, r²SCAN single point (14 atoms, 243 k-points): 31 s on 16 vCPUs (AMD EPYC).", "Together these used 54 vCPU-minutes."]}}